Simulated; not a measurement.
{"title": "Co-reactant's ligand exchange, on amorphous SiO₂ with 4.1 OH per nm²: first SiPh(OMe)₃ binds at O–H and loses OMe as MeOH; and in this step H₂O replaces the grafted group's OMe with OH, releasing MeOH", "sort": "co-reactant's ligand exchange", "process": "Steps of this sort occur in a co-reactant's half-cycle of atomic layer deposition. These molecules and this surface are one of many combinations that were calculated for comparison, and need not be a working process.", "equation": "O–SiPh(OMe)₂* + H₂O → O–SiPh(OH)(OMe)* + MeOH", "notation": "A star marks what is bound to the surface. The atoms before a grafted atom count the surface's hydrogens that its ligands have taken, and it may be bonded to more. Ph is phenyl and OMe is methoxo.", "surface": "amorphous SiO₂ with 4.1 OH per nm², carrying the product of O–H* + SiPh(OMe)₃ → O–SiPh(OMe)₂* + MeOH. Its Si atom is bonded to one O of the face's own", "molecules": ["SiPh(OMe)₃, trimethoxy(phenyl)silane", "H₂O, water", "MeOH, methanol"], "series": [{"series": "on several surfaces: first SiPh(OMe)₃ binds at X–H and loses OMe as MeOH; and in this step H₂O replaces the grafted group's OMe with OH, releasing MeOH", "what_changes": "the surface", "here": "amorphous SiO₂ with 4.1 OH per nm²"}, {"series": "on amorphous SiO₂ with 4.1 OH per nm²: first a precursor of Si binds at O–H and loses OMe as MeOH; and in this step H₂O replaces the grafted group's OMe with OH, releasing MeOH", "what_changes": "the rest of the precursor", "here": "SiPh(OMe)₃"}], "method": {"slab": "The slab was cut from a glass that the learned potential PET-MAD-S 1.6 quenched from the melt, and that r²SCAN+rVV10 relaxed to zero stress. Its lower part is held, and the cut bonds there are capped with H or OH. That potential chose which silanols to condense, and annealed the top, and r²SCAN+rVV10 then chose among several forms. This is one patch of 1.5 nm² of one glass, whose sites differ from each other and from other patches'. It has strained small rings, and hollows about 5 Å deep. For this record DFT relaxed all but the 34 held atoms of the slab's 122 (Si₃₀C₈H₂₂O₆₂), in a periodic cell of 12.05 by 12.04 Å at 91° (1.45 nm²) that is 27.5 Å high.", "dft": "Plane-wave PAW DFT in our DFT code, with a cutoff of 540 eV (around which the plane waves fade out), the Γ point alone, Gaussian smearing of 0.01 eV and a dipole correction. Each gas is one molecule in a box, at the same cutoff. Structures were converged on r²SCAN+rVV10's own forces, to 0.03 eV/Å unless a doubt says otherwise, by our optimiser, in which a learned potential only chooses the next point. Each energy is then a single point with a search for lower electronic states, magnetic ones included. The values in HSE06-D3(BJ), rev-vdW-DF2, RPBE and ωB97M-V are such single points on r²SCAN+rVV10's structures, and not those methods' own minima or saddles. RPBE has no dispersion term, so can put a state that dispersion binds, as it does a large adsorbed molecule, far too high.", "search": "Paths were searched with the potential PET-MAD (PET-MAD-S 1.6, learned from r²SCAN without spin), with D3(BJ) added. From 4 choices of reacting atoms it relaxed 264 poses with the bonds half made, tried to climb from 33 of them to saddles, and drove the bonds from 20 other starts, and found 53 paths, repeats included. The choices were of these sorts: at the grafted Si, with the molecule's hydrogen going straight to the OMe; at the grafted Si, with the molecule's proton passed on by an OH bonded to one Si. A second learned potential made 176 further searches for saddles and relaxed 200 poses of the adsorbed gas. The path that is given began as the second potential's proposal. 10 of the lowest paths were then tried in DFT. The record gives one that runs downhill from the gas if there is one, and otherwise the lowest, preferring those without side reactions. Each saddle has a negative curvature in DFT, and was followed down on both sides. A lower path, or another reaction altogether, may exist. Any barrier between the gas and the path's start wasn't searched for in DFT.", "zero_point_terms": "They are harmonic, from the vibrations of 15 atoms at and around the reacting bonds, with all the others held. Each is for r²SCAN+rVV10's own states, and needn't suit a method whose value is between others.", "warnings": "The optimiser's points go through the program's interface for dynamics, which can warn of a trajectory's energy whenever the search jumps to an unrelated structure. A real change of electronic state at a given structure shows against its single point, and is then listed as a doubt."}, "known_errors": ["This sort of step missed our check against measurements. Against 4 measured apparent activation energies, of silanes with silica's OH and of water with Al–CH₃, with zero-point terms added, r²SCAN+rVV10 was off by 0.27 eV on average (31% of their mean size), and too low in 2. On the same structures the error was 0.26 eV (30%) in HSE06-D3(BJ), 0.28 eV (33%) in rev-vdW-DF2, 0.48 eV (56%) in RPBE. Of 5 differences over 0.3 eV between those cases, r²SCAN+rVV10 had the right sign in 3, and was off by 0.45 eV (55%) on average. One reference was measured in supercritical CO₂, and one is our slope through two measured rates. No barrier of a metal precursor, or on a nitride, was checked. As a rough test of energies, one molecule's ligand exchanges in r²SCAN+rVV10 released this share of a whole cycle's measured heat, which includes the film's condensation: 72% for Al₂O₃.", "In 97 random steps of this kind, searched with one potential, a second search with twice the tries found a path more than 0.1 eV lower, or one with no barrier, in 16, where barriers averaged 0.9 eV. Three slower ones hadn't ended, and neither search can find a mechanism that wasn't among its routes.", "On our structures, mostly of non-metals, VASP's single points repeated 133 of r²SCAN+rVV10's barriers to 0.008 eV on average (1% of their mean size), and 159 reaction energies to 0.012 eV (1%). A finer k-mesh moved such values by under 0.01 eV on average (under 1%), and by 0.17 eV at most.", "Energies are electronic ones, extrapolated to no smearing, with no zero-point, thermal or entropy terms and no spin–orbit coupling. They hold for this slab and coverage, and the slab's size wasn't varied for this case."], "doubts": ["Some of these results are doubtful; see the notes after them."], "reacting_bonds": {"site_and_mechanism": "at the grafted Si, with the molecule's proton passed on by an OH bonded to one Si", "bonds_to_form": ["Si101–O123", "H124–O92", "H93–O119"], "bonds_to_break": ["O123–H124", "O92–H93", "Si101–O119"]}, "outcome": "One saddle was found on the path.", "values": [{"quantity": "barrier", "definition": "The energy of the saddle less that of the adsorbed complex. The path itself starts 0.88 eV above the latter, and no barrier between those two was calculated.", "eV": {"r²SCAN+rVV10": 1.13, "HSE06-D3(BJ)": 1.24, "rev-vdW-DF2": 1.18, "RPBE": 1.63, "ωB97M-V": 1.24}, "agreement": "The slab's 4 methods with dispersion span 0.11 eV, or 10% of r²SCAN+rVV10's value.", "zero_point_term_to_add_eV": {"r²SCAN+rVV10": -0.09}}, {"quantity": "saddle's energy from the gas", "definition": "The energy of the saddle less that of the reactants apart. It's negative where the saddle lies below the gas's level.", "eV": {"r²SCAN+rVV10": 0.49, "HSE06-D3(BJ)": 0.67, "rev-vdW-DF2": 0.61, "RPBE": 1.53, "ωB97M-V": 0.66}, "agreement": "The slab's 4 methods with dispersion agree on the sign, and span 0.18 eV, or 37% of r²SCAN+rVV10's value. RPBE, without dispersion, has the same sign as r²SCAN+rVV10.", "zero_point_term_to_add_eV": {"r²SCAN+rVV10": 0.03}}, {"quantity": "reverse barrier", "definition": "The energy of the saddle less that of the path's end.", "eV": {"r²SCAN+rVV10": 0.68, "HSE06-D3(BJ)": 0.77, "rev-vdW-DF2": 0.67, "RPBE": 1.21, "ωB97M-V": 0.84}, "agreement": "The slab's 4 methods with dispersion span 0.17 eV, or 25% of r²SCAN+rVV10's value.", "zero_point_term_to_add_eV": {"r²SCAN+rVV10": -0.08}}, {"quantity": "adsorption energy", "definition": "The energy of the adsorbed complex less that of the reactants apart. It's negative where the gas binds, before it reacts. Only places near the reacting sites were searched.", "eV": {"r²SCAN+rVV10": -0.65, "HSE06-D3(BJ)": -0.58, "rev-vdW-DF2": -0.57, "RPBE": -0.11, "ωB97M-V": -0.58}, "agreement": "The slab's 4 methods with dispersion agree on the sign, and span 0.08 eV, or 12% of r²SCAN+rVV10's value. RPBE, without dispersion, has the same sign as r²SCAN+rVV10.", "zero_point_term_to_add_eV": {"r²SCAN+rVV10": 0.12}}, {"quantity": "reaction energy", "definition": "The energy of the products apart less that of the reactants apart. It's negative where the step releases energy. The surface after was relaxed from this path's end, and may not be in its lowest form.", "eV": {"r²SCAN+rVV10": 0.17, "HSE06-D3(BJ)": 0.17, "rev-vdW-DF2": 0.22, "RPBE": 0.17, "ωB97M-V": 0.17}, "agreement": "The slab's 4 methods with dispersion agree on the sign, and span 0.05 eV, or 29% of r²SCAN+rVV10's value. RPBE, without dispersion, has the same sign as r²SCAN+rVV10.", "zero_point_term_to_add_eV": {"r²SCAN+rVV10": 0.05}}, {"quantity": "reaction energy to the lowest product found", "definition": "The same equation's energy, to the lowest product of a separate search over sites and conformers, which a learned potential proposed and DFT relaxed. No path to that product was calculated. This case's series take this value. Its route or site, before it relaxed: at the grafted Si, with the molecule's hydrogen going straight to the OMe. In it Si101 is bonded to O114, O100, O123 and C107; O123 is bonded to H125 and Si101.", "eV": {"r²SCAN+rVV10": 0.08, "HSE06-D3(BJ)": 0.05, "rev-vdW-DF2": 0.08, "RPBE": -0.06, "ωB97M-V": 0.09}, "agreement": "The slab's 4 methods with dispersion agree on the sign, and span 0.04 eV. RPBE, without dispersion, has the opposite sign to r²SCAN+rVV10."}, {"quantity": "reaction energy before anything leaves", "definition": "The energy of the path's end less that of the reactants apart.", "eV": {"r²SCAN+rVV10": -0.19, "HSE06-D3(BJ)": -0.1, "rev-vdW-DF2": -0.06, "RPBE": 0.32, "ωB97M-V": -0.17}, "agreement": "The slab's 4 methods with dispersion agree on the sign, and span 0.13 eV, or 68% of r²SCAN+rVV10's value. RPBE, without dispersion, has the opposite sign to r²SCAN+rVV10.", "zero_point_term_to_add_eV": {"r²SCAN+rVV10": 0.11}}, {"quantity": "desorption energy of what leaves", "definition": "The energy of the products apart less that of the path's end. It includes the surface's relaxation afterwards, and no barrier to it was searched for.", "eV": {"r²SCAN+rVV10": 0.36, "HSE06-D3(BJ)": 0.27, "rev-vdW-DF2": 0.28, "RPBE": -0.15, "ωB97M-V": 0.34}, "agreement": "The slab's 4 methods with dispersion agree on the sign, and span 0.09 eV, or 25% of r²SCAN+rVV10's value. RPBE, without dispersion, has the opposite sign to r²SCAN+rVV10.", "zero_point_term_to_add_eV": {"r²SCAN+rVV10": -0.06}}], "rate_constants": {"about": "log₁₀ of rates in s⁻¹ over one saddle at one site, by harmonic transition-state theory. Each takes its method's energies, and r²SCAN+rVV10's quantum vibrations of the atoms that the zero-point terms cover, with those under 50 cm⁻¹ raised to that. The spread is that of the methods with dispersion. It isn't the whole error, since tunnelling, other paths, anharmonic motion and the other atoms' entropy are left out. None is given where a barrier is too low for the theory, or from a molecule that the method binds by under 3kT. They haven't been checked against measurements, and aren't rates of growth or etching.", "tables": [{"of": "From the gas over the saddle. It's for a free site and an ideal gas at 1 Torr, and holds while adsorbed molecules mostly desorb again. None is given where they would mostly fill the site.", "rates": [{"celsius": 100, "log10_per_second": {"r²SCAN+rVV10": -5.4, "HSE06-D3(BJ)": -7.8, "rev-vdW-DF2": -7.0, "RPBE": -19.4, "ωB97M-V": -7.7}, "spread_in_decades": 2.4}, {"celsius": 200, "log10_per_second": {"r²SCAN+rVV10": -4.1, "HSE06-D3(BJ)": -6.0, "rev-vdW-DF2": -5.4, "RPBE": -15.1, "ωB97M-V": -6.0}, "spread_in_decades": 1.9}, {"celsius": 300, "log10_per_second": {"r²SCAN+rVV10": -3.2, "HSE06-D3(BJ)": -4.8, "rev-vdW-DF2": -4.3, "RPBE": -12.4, "ωB97M-V": -4.8}, "spread_in_decades": 1.6}, {"celsius": 400, "log10_per_second": {"r²SCAN+rVV10": -2.6, "HSE06-D3(BJ)": -4.0, "rev-vdW-DF2": -3.5, "RPBE": -10.4, "ωB97M-V": -3.9}, "spread_in_decades": 1.4}]}, {"of": "From the adsorbed complex over the saddle. The molecule can desorb instead, so this doesn't rank gases by how readily they react.", "rates": [{"celsius": 100, "log10_per_second": {"r²SCAN+rVV10": -2.2, "HSE06-D3(BJ)": -3.6, "rev-vdW-DF2": -2.8, "RPBE": null, "ωB97M-V": -3.6}, "spread_in_decades": 1.4}, {"celsius": 200, "log10_per_second": {"r²SCAN+rVV10": 0.7, "HSE06-D3(BJ)": -0.4, "rev-vdW-DF2": 0.2, "RPBE": null, "ωB97M-V": -0.4}, "spread_in_decades": 1.1}, {"celsius": 300, "log10_per_second": {"r²SCAN+rVV10": 2.6, "HSE06-D3(BJ)": 1.6, "rev-vdW-DF2": 2.2, "RPBE": null, "ωB97M-V": 1.6}, "spread_in_decades": 1.0}, {"celsius": 400, "log10_per_second": {"r²SCAN+rVV10": 3.9, "HSE06-D3(BJ)": 3.1, "rev-vdW-DF2": 3.5, "RPBE": null, "ωB97M-V": 3.1}, "spread_in_decades": 0.8}]}, {"of": "Backwards from the path's end over the saddle. The molecule can desorb instead, so this doesn't rank gases by how readily they react.", "rates": [{"celsius": 100, "log10_per_second": {"r²SCAN+rVV10": 3.5, "HSE06-D3(BJ)": 2.2, "rev-vdW-DF2": 3.6, "RPBE": null, "ωB97M-V": 1.3}, "spread_in_decades": 2.3}, {"celsius": 200, "log10_per_second": {"r²SCAN+rVV10": 5.1, "HSE06-D3(BJ)": 4.1, "rev-vdW-DF2": 5.1, "RPBE": null, "ωB97M-V": 3.4}, "spread_in_decades": 1.7}, {"celsius": 300, "log10_per_second": {"r²SCAN+rVV10": 6.1, "HSE06-D3(BJ)": 5.3, "rev-vdW-DF2": 6.1, "RPBE": null, "ωB97M-V": 4.7}, "spread_in_decades": 1.4}, {"celsius": 400, "log10_per_second": {"r²SCAN+rVV10": 6.8, "HSE06-D3(BJ)": 6.1, "rev-vdW-DF2": 6.8, "RPBE": null, "ωB97M-V": 5.6}, "spread_in_decades": 1.2}]}]}, "states": {"about": "All of these are r²SCAN+rVV10's, unless a key names another method. An atom's number is its place in the cell, and a bonded neighbour is any atom within about 1.3 times the sum of the covalent radii, which at a saddle can be a mere contact. Energies count from the surface before the step, with any arriving gas far away. An imaginary wavenumber is from DFT's curvature along a direction that the optimiser's model gave, so its size is a lower limit. Stiff vibrations are the harmonic ones above 1300 cm⁻¹, of the atoms around the reacting bonds alone. A slab's gap and edges are those of the whole thin slab at its k-points, surface states and underside included, so they aren't the material's own. Where a molecule has no bound empty level, its LUMO is a state of its box. The dipole is the whole cell's, and is positive where its positive end is on top.", "in_order": [{"state": "the surface before the step", "is": "a minimum", "lengths_Å": {"H93–O119": 1.8, "O92–H93": 0.98, "Si101–O119": 1.65}, "stiff_vibrations_per_cm": [1479, 1495, 1502, 3023, 3098, 3132, 3506], "bonded_neighbours_Å": {"O92": "H93 0.98, Si71 1.61", "H93": "O92 0.98", "Si101": "O114 1.62, O119 1.65, O100 1.65, C107 1.83", "O119": "C118 1.44, Si101 1.65"}, "bader_charges_e": {"O92": -1.48, "H93": 0.64, "Si101": 3.23, "O119": -1.41}, "gap_eV": {"r²SCAN+rVV10": 4.88, "HSE06-D3(BJ)": 5.55}, "band_edges_from_the_vacuum_eV": {"r²SCAN+rVV10": {"highest_filled": -6.47, "lowest_empty": -1.59}, "HSE06-D3(BJ)": {"highest_filled": -6.87, "lowest_empty": -1.32}}, "dipole_e_Å": -0.21}, {"state": "the arriving gas", "is": "a molecule of H₂O", "lengths_Å": {"O123–H124": 0.96}, "stiff_vibrations_per_cm": [1642, 3811, 3913], "bonded_neighbours_Å": {"O123": "H124 0.96, H125 0.96", "H124": "O123 0.96"}, "bader_charges_e": {"O123": -1.13, "H124": 0.57}, "homo_lumo_gap_eV": {"r²SCAN+rVV10": 7.22, "HSE06-D3(BJ)": 7.97}}, {"state": "the adsorbed complex", "is": "a minimum off the path, the lowest that was found with the gas whole, which may lie at another site", "energy_eV": -0.65, "lengths_Å": {"O123–H124": 0.97, "O123–H97": 1.73, "H124–O119": 1.89}, "bonded_neighbours_Å": {"H97": "O96 0.99", "O119": "C118 1.44, Si101 1.67", "O123": "H125 0.97, H124 0.97", "H124": "O123 0.97"}, "bader_charges_e": {"H97": 0.66, "O119": -1.4, "O123": -1.21, "H124": 0.61, "sum over the atoms from the gas": 0.01}, "gap_eV": {"r²SCAN+rVV10": 4.88, "HSE06-D3(BJ)": 5.53}, "dipole_e_Å": -0.26}, {"state": "the path's start", "is": "a minimum", "energy_eV": 0.24, "lengths_Å": {"Si101–O123": 1.88, "H124–O92": 2.89, "H93–O119": 1.57, "O123–H124": 0.96, "O92–H93": 1.0, "Si101–O119": 1.74}}, {"state": "the saddle", "is": "a saddle", "energy_eV": 0.49, "lengths_Å": {"Si101–O123": 1.79, "H124–O92": 1.64, "H93–O119": 1.16, "O123–H124": 1.0, "O92–H93": 1.22, "Si101–O119": 1.83}, "angles_deg": {"H124–O123–Si101": 119, "O119–Si101–O123": 80, "O123–H124–O92": 152, "H93–O92–H124": 71, "O92–H93–O119": 164, "Si101–O119–H93": 117}, "imaginary_wavenumber_per_cm": 336, "bonded_neighbours_Å": {"O92": "H93 1.22, Si71 1.57", "H93": "O119 1.16, O92 1.22", "Si101": "O114 1.63, O100 1.71, O123 1.79, O119 1.83, C107 1.88", "O119": "H93 1.16, C118 1.42, Si101 1.83", "O123": "H125 1.00, H124 1.00, Si101 1.79", "H124": "O123 1.00"}, "bader_charges_e": {"O92": -1.55, "H93": 0.67, "Si101": 3.25, "O119": -1.34, "O123": -1.4, "H124": 0.66}, "gap_eV": {"r²SCAN+rVV10": 4.87, "HSE06-D3(BJ)": 5.51}, "dipole_e_Å": -0.28}, {"state": "the path's end", "is": "a minimum", "energy_eV": -0.19, "lengths_Å": {"Si101–O123": 1.65, "H124–O92": 0.99, "H93–O119": 0.96, "O123–H124": 1.68, "O92–H93": 2.3, "Si101–O119": 3.0}, "bonded_neighbours_Å": {"O92": "H124 0.99, Si71 1.60", "H93": "O119 0.96", "Si101": "O114 1.62, O100 1.64, O123 1.65, C107 1.85", "O119": "H93 0.96, C118 1.42", "O123": "H125 0.97, Si101 1.65", "H124": "O92 0.99"}, "bader_charges_e": {"O92": -1.5, "H93": 0.58, "Si101": 3.25, "O119": -1.14, "O123": -1.45, "H124": 0.66}, "gap_eV": {"r²SCAN+rVV10": 4.88, "HSE06-D3(BJ)": 5.55}, "dipole_e_Å": -0.36}, {"state": "the surface after the step", "is": "a minimum", "lengths_Å": {"Si101–O123": 1.65, "H124–O92": 0.98, "O123–H124": 1.73}, "stiff_vibrations_per_cm": [3458, 3684], "bonded_neighbours_Å": {"O92": "H124 0.98, Si71 1.60", "Si101": "O114 1.62, O100 1.62, O123 1.65, C107 1.84", "O123": "H125 0.97, Si101 1.65", "H124": "O92 0.98"}, "bader_charges_e": {"O92": -1.49, "Si101": 3.25, "O123": -1.45, "H124": 0.65}, "gap_eV": {"r²SCAN+rVV10": 4.96, "HSE06-D3(BJ)": 5.59}, "band_edges_from_the_vacuum_eV": {"r²SCAN+rVV10": {"highest_filled": -6.76, "lowest_empty": -1.8}, "HSE06-D3(BJ)": {"highest_filled": -7.17, "lowest_empty": -1.57}}, "dipole_e_Å": -0.41}, {"state": "the leaving gas", "is": "a molecule of CH₄O", "lengths_Å": {"H93–O119": 0.96}, "stiff_vibrations_per_cm": [1375, 1475, 1495, 1509, 2987, 3036, 3115, 3831], "bonded_neighbours_Å": {"H93": "O119 0.96", "O119": "H93 0.96, C118 1.42"}, "bader_charges_e": {"H93": 0.56, "O119": -1.11}, "homo_lumo_gap_eV": {"r²SCAN+rVV10": 6.43, "HSE06-D3(BJ)": 7.07}}]}, "structures": {"about": "Positions in Å of the reacting groups and the atoms that hold them, with the vacuum along +z. The slab is periodic in its plane, so two bonded atoms may be printed a cell apart. The minima and saddles are r²SCAN+rVV10's.", "the path's start": "Si71 10.37 0.68 14.50; O92 11.35 0.60 15.75; H93 11.57 1.32 16.41; O100 11.40 5.39 15.96; Si101 11.91 4.05 16.89; C107 13.63 3.97 16.09; O114 11.85 4.72 18.38; C118 12.89 1.99 18.45; O119 11.94 2.41 17.48; H120 13.87 2.43 18.26; H121 12.55 2.28 19.44; H122 12.97 0.90 18.39; O123 10.23 3.43 16.36; H124 9.84 2.76 16.94; H125 9.55 4.12 16.07", "the saddle": "Si71 10.32 0.70 14.53; O92 11.06 0.88 15.91; H93 11.85 1.48 16.62; O100 11.52 5.47 16.13; Si101 12.13 4.03 16.82; C107 13.80 4.05 15.94; O114 12.18 4.48 18.39; C118 13.37 1.81 18.19; O119 12.36 2.27 17.29; H120 14.34 2.24 17.93; H121 13.11 2.11 19.21; H122 13.42 0.73 18.12; O123 10.54 3.35 16.36; H124 10.44 2.36 16.24; H125 9.85 3.94 15.94", "the path's end": "Si71 10.35 0.65 14.48; O92 11.28 0.69 15.78; H93 12.66 0.79 17.63; O100 11.44 5.63 16.12; Si101 12.05 4.29 16.84; C107 13.73 4.02 16.14; O114 12.19 4.59 18.42; C118 13.98 1.72 18.74; O119 12.72 1.64 18.07; H120 14.82 1.59 18.05; H121 14.03 2.71 19.18; H122 14.05 0.97 19.54; O123 10.87 3.19 16.51; H124 11.19 1.56 16.24; H125 10.12 3.62 16.05"}, "notes_on_the_results": {"doubts": ["The path's start lies 0.88 eV above the adsorbed complex. No path up to it was converged, so a higher saddle may lie there. Or a much easier way may start from that complex."]}, "run_times": ["search for the lowest product with the learned potential PET-MAD and D3(BJ), 2 runs (125 to 128 atoms): 507 to 536 s each on 16 vCPUs (Intel Xeon).", "first guesses at the step's saddles with the learned potential PET-MAD and D3(BJ), 2 runs (125 to 128 atoms): 475 to 861 s each on 16 vCPUs (AMD EPYC).", "relaxations with a learned potential, and not DFT, 3 runs (119 to 125 atoms): 45 to 66 s each on one shared H100.", "checks of the proposed structures with the learned potential PET-MAD and D3(BJ), 3 runs (125 to 128 atoms): 62 to 1,927 s each on 8 vCPUs (AMD EPYC).", "r²SCAN+rVV10 relaxation in our DFT code, with the learned potential PET-MAD choosing the steps, 17 runs (101 to 125 atoms): 30 to 116 s each on 16 vCPUs (AMD EPYC).", "r²SCAN+rVV10 single point in our DFT code, with a search for lower electronic states, 20 runs (101 to 125 atoms): 40 to 214 s each on 16 vCPUs (AMD EPYC, Intel Xeon).", "r²SCAN+rVV10 relaxation of a molecule in our DFT code, with the learned potential PET-MAD choosing the steps (27 atoms): 42 s on 16 vCPUs (AMD EPYC).", "r²SCAN+rVV10 single point of a molecule in our DFT code, with a search for lower electronic states (27 atoms): 62 s on 16 vCPUs (AMD EPYC).", "search for the step's paths with the learned potential PET-MAD and D3(BJ) (125 atoms): 6,459 s on 16 vCPUs (AMD EPYC).", "searches for saddles and their ends with a learned potential, and not DFT, 3 runs (125 atoms): 50 to 284 s each on one shared H100.", "turning groups about their bonds, with no energies: 5 s on 4 vCPUs (AMD EPYC).", "r²SCAN+rVV10 relaxation of a molecule in our DFT code, with the learned potential PET-MAD choosing the steps, 3 runs (3 to 6 atoms): 12 to 35 s each on 8 vCPUs (AMD EPYC, Intel Xeon).", "r²SCAN+rVV10 single point of a molecule in our DFT code, with a search for lower electronic states, 3 runs (3 to 6 atoms): 15 to 56 s each on 8 vCPUs (AMD EPYC, Intel Xeon).", "r²SCAN+rVV10 search for saddles and their ends in our DFT code, with the learned potential PET-MAD choosing the steps, 2 runs (125 atoms): 555 to 1,896 s each on 16 vCPUs (AMD EPYC).", "rev-vdW-DF2 single point in our DFT code, with a search for lower electronic states, 2 runs (119 to 122 atoms): 48 to 57 s each on 16 vCPUs (AMD EPYC).", "RPBE single point in our DFT code, with a search for lower electronic states, 2 runs (119 to 122 atoms): 34 to 44 s each on 16 vCPUs (AMD EPYC, Intel Xeon).", "HSE06-D3(BJ) single point in our DFT code, with a search for lower electronic states, 2 runs (119 to 122 atoms): 15 to 21 s each on one H200.", "ωB97M-V single point in our DFT code, with a search for lower electronic states, 2 runs (119 to 122 atoms): 32 s each on one H200.", "rev-vdW-DF2 single point of a molecule in our DFT code, with a search for lower electronic states, 2 runs (3 to 6 atoms): 11 to 18 s each on 8 vCPUs (AMD EPYC).", "RPBE single point of a molecule in our DFT code, with a search for lower electronic states, 2 runs (3 to 6 atoms): 6 to 10 s each on 8 vCPUs (AMD EPYC).", "HSE06-D3(BJ) single point of a molecule in our DFT code, with a search for lower electronic states, 2 runs (3 to 6 atoms): 12 to 18 s each on 8 vCPUs (AMD EPYC).", "ωB97M-V single point of a molecule in our DFT code, with a search for lower electronic states, 2 runs (3 to 6 atoms): 34 to 59 s each on 8 vCPUs (AMD EPYC).", "rev-vdW-DF2 single points on 4 structures in our DFT code, with a search for lower electronic states (125 atoms): 189 s on 16 vCPUs (AMD EPYC).", "RPBE single points on 4 structures in our DFT code, with a search for lower electronic states (125 atoms): 167 s on 16 vCPUs (Intel Xeon).", "HSE06-D3(BJ) single points on 4 structures in our DFT code, with a search for lower electronic states (125 atoms): 63 s on one H200.", "ωB97M-V single points on 4 structures in our DFT code, with a search for lower electronic states (125 atoms): 139 s on one H200.", "r²SCAN+rVV10 force constants by finite differences in our DFT code, 5 runs (119 to 125 atoms): 571 to 1,620 s each on 16 vCPUs (AMD EPYC, Intel Xeon).", "r²SCAN+rVV10 force constants by finite differences in our DFT code, 2 runs (3 to 6 atoms): 35 to 140 s each on 8 vCPUs (AMD EPYC)."]}